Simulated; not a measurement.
{"material": "amorphous SiO₂/largely crystalline HfO₂ with an oxide layer of Tm", "family": "dipole layers between amorphous silica and largely crystalline hafnia", "design": {"dopant": "Tm", "codopant": null, "share": 50}, "added_cations_1e14_per_cm2": {"Tm": 7.26}, "method": "Learned potentials made this structure. NEP89 quenched the two films, and PET-MAD relaxed them, and then, with every mass set to 25 u, melted the middle of the stack at 5000 K, held it at 3200 K for 4.5 ps, cooled it to 1400 K in 9 ps and then to 100 K, and relaxed it. r²SCAN in our DFT code at 500 eV (PAW, Γ point, dipole correction) then relaxed it for up to 12 steps, towards 0.12 eV/Å. Atoms tagged 0 stayed where the potentials put them, and those tagged 2 moved as one body. The undoped stacks' and crystalline oxides' values were calculated beforehand in our DFT code, with the same PAW files. A threshold shift is the vacuum step of a blank, which is the same stack with a layer of HfO₂, less this stack's. The learned potential is poor for open 4f shells, so it melted Lu in place of Tm, and only the DFT relaxation tells the two apart. There Tm is trivalent, with its 4f electrons held in the core, so their levels are left out of the gap.", "check_against_measurements": "This method missed its check: for six elements, differences between mean shifts were 0.32 V off, where 0.25 was allowed and predicting no change gives 0.44. That supports a large change's direction, and not its size. The other quantities are unchecked. No measured shift was compared for Tm.", "limits": "There is no silicon channel, gate metal or fixed charge, and the layer was put at the interface by hand. The potentials have no explicit long-range electrostatics. PET-MAD's energies favour large dipoles more than r²SCAN's do, so it probably exaggerates differences between layers. The slab's free faces can set its gap. The melt's height is fixed by an assumed volume for each oxide, which the added thickness mostly repeats.", "note": "This is one small glass. Its step scatters from glass to glass by 0.6 to 1.2 V, depending on the layer, so only the mean of many is a prediction. A state's shares are as our DFT code divides it among the atoms, and another division would give other shares.", "caution": "Some of these results are doubtful; see the notes after them.", "zero_of_the_shifts": "The blank only adds HfO₂ to HfO₂, which should shift nothing, yet its vacuum step lies 0.26 ± 0.05 V from that of the stack with no layer, for an unknown cause. So the zero of these shifts is unsure by about that much, and those from the blank were mostly more negative than the measured ones.", "threshold_shift_of_all_cells_V": {"mean": -0.266, "standard_error": 0.083, "cells": 126, "mean_from_the_stack_with_no_layer": -0.01}, "r2SCAN": {"vacuum_step_hafnia_less_silica_eV": -1.344, "slab_gap_eV": 4.568, "highest_filled_state_shares": {"O": 0.95, "Si": 0.01, "Hf": 0.03, "Tm": 0.01}, "lowest_empty_state_shares": {"O": 0.4, "Si": 0.0, "Hf": 0.6, "Tm": 0.0}, "threshold_shift_V": -0.514, "largest_force_left_eV_per_angstrom": 0.299, "dopants": {"Tm": {"effective_coordination_number": 5.73, "oxygen_bond_angstrom": 2.216, "share_of_its_oxygens_on_Si": 0.4, "share_of_its_oxygens_on_Hf": 0.63}}, "Si_O_Si_bridges": 42, "oxygens_on_one_Si": 12, "O_O_bonds": 0}, "structure_from_the_learned_potentials": {"cell_angstrom": [10.5, 10.5, 29.0], "elements": "O O Si O Si O O O O O Si Si O O O O O O O Si O O Si O O O O O Si O O O O Si O Si O Si O O Si O O O Si O O O Si O Si Si Si Si Si O O O O O O O O O Si Si Si Si O Si O Si Hf O O O Hf Hf O O O O O O Hf Hf O O O O O O O O O O O O O O O Hf Hf O O Hf Hf O O Hf Hf O O O Hf O O Hf Hf Hf O Hf O O O O O Hf O O Hf Hf O Hf O O O O Hf Hf O O Hf Hf Tm O O Tm Tm Tm Tm O O O Tm Tm O Tm O O O O O O", "tags": "00010011011110000011101100110101000001010110010010111111110011111000000011221221212122212111122122222211211112222122112211212112221121111212111211111111111111111111", "positions_angstrom": [[3.497, 2.172, 6.257], [4.709, 10.22, 8.584], [0.591, 2.062, 8.619], [7.453, 2.58, 9.274], [2.102, 1.363, 6.267], [1.678, 7.81, 5.159], [1.254, 1.415, 12.66], [4.458, 2.089, 13.009], [9.574, 1.588, 8.275], [8.513, 0.489, 10.541], [6.05, 3.366, 9.231], [8.82, 6.951, 12.045], [5.505, 3.456, 10.765], [1.025, 2.388, 5.602], [9.637, 4.157, 6.35], [4.038, 8.484, 5.811], [7.383, 0.137, 8.226], [5.687, 0.768, 6.417], [5.802, 8.425, 12.912], [5.738, 6.939, 12.294], [9.465, 6.457, 10.597], [10.448, 8.305, 8.892], [4.299, 10.452, 10.159], [0.801, 2.017, 10.204], [1.365, 6.654, 7.54], [8.922, 6.267, 7.97], [5.395, 0.848, 10.925], [2.344, 7.612, 9.793], [2.509, 8.99, 5.917], [8.938, 8.626, 12.146], [2.26, 10.498, 5.392], [4.418, 8.909, 10.576], [4.19, 7.248, 8.188], [8.236, 1.189, 9.094], [9.948, 6.637, 5.624], [6.011, 10.142, 7.558], [7.526, 5.428, 5.93], [3.989, 7.537, 9.845], [5.747, 3.474, 6.332], [6.101, 0.822, 14.63], [4.978, 2.168, 6.871], [8.313, 8.554, 9.73], [1.561, 2.509, 15.15], [4.911, 2.234, 8.514], [9.001, 5.64, 6.479], [4.293, 7.846, 15.351], [5.216, 6.1, 6.292], [1.629, 1.094, 7.816], [0.551, 1.86, 14.077], [0.963, 3.523, 7.979], [4.269, 6.29, 14.862], [9.214, 7.277, 9.215], [5.655, 2.181, 11.856], [4.606, 1.457, 14.519], [9.187, 9.53, 10.806], [4.771, 6.581, 10.951], [5.217, 6.006, 13.576], [3.809, 0.1, 14.992], [6.573, 4.87, 8.385], [2.074, 9.091, 7.47], [7.075, 2.216, 12.568], [2.793, 0.422, 10.606], [9.791, 2.915, 14.129], [10.193, 0.487, 14.492], [1.298, 0.791, 11.152], [6.244, 4.941, 6.778], [4.938, 7.596, 6.82], [1.471, 7.997, 8.465], [6.199, 8.6, 7.092], [1.042, 6.544, 5.941], [1.518, 5.007, 5.657], [0.704, 3.779, 6.376], [9.686, 8.843, 19.618], [4.499, 2.483, 20.072], [6.283, 6.432, 22.026], [9.783, 3.909, 21.836], [6.281, 3.586, 19.795], [8.033, 5.317, 22.318], [8.028, 9.196, 23.772], [1.072, 2.487, 19.98], [6.283, 3.908, 21.834], [6.029, 2.346, 18.062], [2.782, 6.431, 22.027], [0.811, 5.217, 16.313], [4.532, 5.318, 22.318], [1.031, 0.069, 22.304], [8.036, 6.757, 23.838], [4.508, 2.717, 15.561], [9.782, 1.188, 22.018], [2.746, 7.451, 17.922], [8.018, 10.228, 20.102], [6.179, 4.881, 18.268], [4.482, 5.072, 20.138], [4.53, 9.197, 23.776], [4.532, 6.756, 23.841], [9.802, 4.847, 18.337], [6.28, 9.16, 21.822], [4.531, 3.943, 23.787], [9.783, 6.434, 22.016], [4.53, 1.501, 23.832], [9.783, 9.163, 21.82], [6.283, 7.906, 23.408], [4.549, 6.266, 18.403], [4.55, 10.278, 20.217], [2.782, 9.158, 21.822], [8.017, 6.147, 18.338], [9.799, 3.5, 19.782], [8.028, 2.489, 19.762], [8.056, 9.618, 15.319], [1.031, 5.317, 22.317], [9.783, 7.905, 23.403], [1.033, 3.943, 23.789], [1.032, 1.5, 23.834], [8.038, 7.701, 19.839], [2.782, 7.906, 23.409], [2.781, 1.184, 22.016], [0.996, 7.734, 19.794], [4.54, 1.027, 18.63], [9.782, 2.65, 23.416], [6.282, 2.65, 23.414], [1.108, 5.061, 20.129], [1.111, 1.019, 18.376], [8.031, 3.943, 23.79], [7.936, 2.304, 16.146], [2.78, 3.907, 21.833], [4.504, 7.749, 19.837], [3.046, 10.11, 18.172], [4.53, 0.068, 22.302], [1.027, 6.756, 23.838], [6.282, 1.184, 22.02], [9.96, 9.573, 15.94], [2.773, 3.625, 19.756], [8.032, 1.501, 23.836], [2.76, 8.794, 19.708], [1.017, 10.269, 20.002], [7.975, 5.019, 20.138], [1.122, 0.076, 16.605], [1.031, 9.196, 23.774], [0.97, 6.183, 18.37], [8.032, 0.071, 22.303], [6.111, 10.232, 18.12], [0.867, 8.229, 15.397], [6.327, 8.872, 19.64], [2.782, 2.65, 23.412], [9.637, 3.714, 16.281], [9.754, 7.373, 17.952], [10.019, 2.245, 17.967], [2.718, 9.192, 16.197], [7.92, 1.066, 18.134], [6.31, 3.773, 16.397], [2.766, 3.947, 16.096], [7.265, 6.475, 11.985], [9.548, 10.052, 17.945], [2.81, 2.211, 18.078], [0.769, 6.349, 14.545], [8.12, 1.368, 14.188], [9.678, 6.361, 13.255], [5.956, 9.227, 14.781], [4.686, 5.418, 16.208], [2.793, 5.684, 14.521], [2.806, 4.884, 18.132], [6.284, 7.386, 18.061], [8.028, 5.124, 16.479], [0.284, 10.01, 10.975]]}, "structure_after_r2SCAN": {"cell_angstrom": [10.5, 10.5, 29.0], "elements": "O O Si O Si O O O O O Si Si O O O O O O O Si O O Si O O O O O Si O O O O Si O Si O Si O O Si O O O Si O O O Si O Si Si Si Si Si O O O O O O O O O Si Si Si Si O Si O Si Hf O O O Hf Hf O O O O O O Hf Hf O O O O O O O O O O O O O O O Hf Hf O O Hf Hf O O Hf Hf O O O Hf O O Hf Hf Hf O Hf O O O O O Hf O O Hf Hf O Hf O O O O Hf Hf O O Hf Hf Tm O O Tm Tm Tm Tm O O O Tm Tm O Tm O O O O O O", "tags": "00010011011110000011101100110101000001010110010010111111110011111000000011221221212122212111122122222211211112222122112211212112221121111212111211111111111111111111", "positions_angstrom": [[3.497, 2.172, 6.257], [4.709, 10.22, 8.584], [0.591, 2.062, 8.619], [7.43, 2.571, 9.329], [2.102, 1.363, 6.267], [1.678, 7.81, 5.159], [1.288, 1.091, 12.562], [3.978, 1.888, 12.647], [9.574, 1.588, 8.275], [8.457, 0.462, 10.572], [6.028, 3.374, 9.206], [8.581, 6.846, 11.863], [5.322, 3.506, 10.662], [1.025, 2.388, 5.602], [9.637, 4.157, 6.35], [4.038, 8.484, 5.811], [7.383, 0.137, 8.226], [5.687, 0.768, 6.417], [5.789, 8.025, 12.911], [5.644, 6.663, 12.09], [9.495, 6.452, 10.542], [10.448, 8.305, 8.892], [4.338, 10.385, 10.149], [0.819, 1.939, 10.194], [1.365, 6.654, 7.54], [8.922, 6.267, 7.97], [5.409, 0.859, 10.87], [2.327, 7.66, 9.8], [2.509, 8.99, 5.917], [8.793, 8.521, 12.062], [2.26, 10.498, 5.392], [4.519, 8.842, 10.559], [4.19, 7.248, 8.188], [8.236, 1.189, 9.094], [9.948, 6.637, 5.624], [6.011, 10.142, 7.558], [7.526, 5.428, 5.93], [3.958, 7.524, 9.811], [5.747, 3.474, 6.332], [5.717, 0.346, 13.986], [4.978, 2.168, 6.871], [8.274, 8.534, 9.641], [0.893, 2.165, 14.916], [4.911, 2.234, 8.514], [9.001, 5.64, 6.479], [3.854, 7.345, 14.74], [5.216, 6.1, 6.292], [1.629, 1.094, 7.816], [0.164, 1.444, 13.678], [0.963, 3.523, 7.979], [3.961, 5.804, 14.263], [9.222, 7.282, 9.173], [5.325, 2.262, 11.761], [4.234, 1.012, 14.029], [9.118, 9.464, 10.757], [4.571, 6.44, 10.835], [5.154, 5.531, 13.197], [3.455, -0.325, 14.52], [6.573, 4.87, 8.385], [2.074, 9.091, 7.47], [6.529, 2.547, 12.771], [2.781, 0.243, 10.485], [9.455, 2.492, 13.406], [9.78, 0.064, 13.893], [1.3, 0.615, 11.022], [6.244, 4.941, 6.778], [4.938, 7.596, 6.82], [1.471, 7.997, 8.465], [6.199, 8.6, 7.092], [1.042, 6.544, 5.941], [1.518, 5.007, 5.657], [0.704, 3.779, 6.376], [9.293, 8.406, 18.887], [4.122, 2.056, 19.29], [5.893, 5.974, 21.247], [9.393, 3.451, 21.057], [5.934, 3.131, 19.014], [7.642, 4.858, 21.539], [7.638, 8.737, 22.993], [0.669, 2.049, 19.252], [5.892, 3.449, 21.055], [5.702, 1.903, 17.309], [2.392, 5.973, 21.248], [0.526, 4.904, 15.597], [4.142, 4.859, 21.539], [0.641, -0.389, 21.525], [7.645, 6.298, 23.059], [4.12, 2.188, 15.146], [9.391, 0.73, 21.239], [2.36, 7.046, 17.216], [7.565, 9.784, 19.289], [5.849, 4.474, 17.522], [4.109, 4.631, 19.378], [4.14, 8.738, 22.997], [4.142, 6.298, 23.062], [9.419, 4.491, 17.566], [5.889, 8.702, 21.043], [4.14, 3.484, 23.008], [9.392, 5.976, 21.237], [4.14, 1.043, 23.054], [9.392, 8.704, 21.041], [5.893, 7.448, 22.629], [4.181, 5.822, 17.679], [4.227, 9.871, 19.414], [2.392, 8.699, 21.043], [7.63, 5.735, 17.537], [9.396, 3.092, 19.002], [7.662, 2.042, 18.988], [7.696, 9.5, 15.161], [0.641, 4.859, 21.538], [9.392, 7.446, 22.624], [0.643, 3.485, 23.01], [0.641, 1.042, 23.056], [7.627, 7.269, 19.023], [2.392, 7.448, 22.63], [2.391, 0.725, 21.237], [0.59, 7.306, 19.05], [4.137, 0.65, 17.817], [9.392, 2.192, 22.637], [5.892, 2.191, 22.635], [0.702, 4.624, 19.369], [0.68, 0.587, 17.675], [7.64, 3.484, 23.011], [7.635, 1.961, 15.463], [2.39, 3.449, 21.054], [4.144, 7.326, 19.075], [2.609, 9.722, 17.485], [4.14, -0.391, 21.523], [0.637, 6.297, 23.059], [5.891, 0.726, 21.241], [9.649, 9.096, 15.348], [2.372, 3.179, 19.012], [7.641, 1.042, 23.057], [2.369, 8.37, 18.964], [0.664, 9.836, 19.315], [7.618, 4.577, 19.367], [0.76, -0.362, 15.881], [0.64, 8.737, 22.996], [0.591, 5.791, 17.62], [7.642, -0.388, 21.524], [5.627, 9.751, 17.183], [0.588, 7.822, 14.662], [5.918, 8.471, 18.825], [2.392, 2.191, 22.633], [9.326, 3.376, 15.553], [9.386, 7.058, 17.116], [9.628, 1.872, 17.238], [2.337, 8.706, 15.558], [7.566, 0.62, 17.278], [5.998, 3.388, 15.568], [2.404, 3.502, 15.502], [7.101, 6.337, 11.47], [9.344, 9.73, 17.347], [2.398, 1.816, 17.355], [0.592, 5.963, 13.815], [7.738, 0.98, 13.595], [9.161, 6.122, 13.144], [5.648, 8.866, 14.805], [4.281, 4.938, 15.619], [2.58, 5.101, 13.767], [2.404, 4.494, 17.439], [5.881, 7.008, 17.193], [7.656, 4.78, 15.708], [0.219, 9.893, 10.856]]}, "notes_on_the_results": {"known_limit": "Where our DFT code holds a lanthanide's 4f shell in the core, it uses pslibrary's PAW files with an added f projector. That projector was set by agreement with VASP, so a repeat in VASP isn't wholly independent. "}, "run_times": ["melt and quench of 2 cells with the learned potential PET-MAD, 64 runs (164 atoms): 2,026 to 4,630 s each on 4 vCPUs (AMD EPYC, Intel Xeon).", "r²SCAN relaxation in our DFT code, 127 runs (164 atoms): 117 to 1,345 s each on 16 vCPUs (AMD EPYC, Intel Xeon).", "HSE06 single point in our DFT code, 4 runs (164 atoms): 503 to 930 s each on 16 vCPUs (AMD EPYC, Intel Xeon)."]}